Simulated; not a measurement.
{"fragment": "CH2CCCHCH2CHC", "formula": "C7H6", "face": "Ir(111)", "about": "Part of a network of reactions for the thermal atomic layer deposition of Ir on itself. The slab was cut from the crystal at rev-vdW-DF2's lattice (a = 3.859 Å), and is 11.1 Å thick, with its lowest 67% of atoms held. In rev-vdW-DF2's tests of this slab with Cl, CO and an adatom, a finer k-mesh than the energies' moved an energy of adsorption by up to 0.02 eV (1.0%), a wider cell (where the site was the same) by 0.05 eV (2.3%), and more held layers by 0.06 eV (2.9%), where the percentages are of those energies' mean size.", "method": "Plane-wave PAW DFT. rev-vdW-DF2 made the structures and vibrations, from starts that learned potentials proposed, and r²SCAN+rVV10, optB88-vdW and RPBE are single points on those structures. optB88-vdW is close kin to rev-vdW-DF2, so their agreement shows little, and RPBE has no dispersion, so it binds large fragments too weakly. A star marks what is adsorbed. Each fragment is alone in its cell on a clean face, where a film that grows is crowded and rough. Energies are electronic, with no zero-point energy unless they say so. The slab is Ir96, with its lowest 64 atoms held, in a cell of 1.03 nm² by 27.5 Å, with a dipole correction. Its k-mesh is 2×2 shifted for structures and 3×3 shifted for energies, which are extrapolated from a Gaussian smearing of 0.2 eV. Each energy had a search for lower electronic states. rev-vdW-DF2's also tested for a magnet, and the other methods have spin only where it found one. Free molecules and solids were relaxed in rev-vdW-DF2 too, in cells and meshes of their own, and each method has one cutoff for them and the slab. Atoms count as bonded within 1.22 times the sum of their covalent radii plus 0.1 Å, and hollows of different stacking aren't told apart. Wavenumbers are with the slab held still, so by the reduced mass the stretch of a bond to one of its atoms is too low, by up to about half where that atom is much the lighter.", "search": "The learned potential PET-MAD relaxed 112 starts, which were made by docking it at random sites. It then tried 96 changes to the lowest. Another learned potential relaxed 144 more starts. DFT relaxed 5 of the proposed structures.", "known_errors": ["Against 9 binding energies of H, O and small molecules on Ru, Rh and Ir, derived from measurements, the mean absolute error was 0.33 eV (29% of the mean size) in rev-vdW-DF2, 0.49 (43%) in r²SCAN+rVV10, 0.33 (29%) in optB88-vdW and 0.29 (25%) in RPBE. In rev-vdW-DF2, all of them were too strong. RPBE's error is mostly that of NH₃ and two alkanes, which it binds too weakly or not at all. In rev-vdW-DF2, 7 differences between them of over 0.2 eV (0.61 on average) were 25% off, and 100% had the right sign. So rev-vdW-DF2 missed our pass mark (0.2 eV and 25%, with differences under 50% off and 85% right in sign). Trends between faces are barely tested. No measured case had a halogen, a precursor or a large ligand, or was on Mo or a compound.", "A random 75 early fragments were searched again, about three times as hard and from another seed. In rev-vdW-DF2 that found a state over 0.1 eV lower (3% of a mean formation energy) in 6 of them, by at most 0.8 eV. The larger ones among them had had about 50 to 65 starts on PET-MAD, where later ones have 112."], "first_starts_that_became_something_else_on_PET-MAD": {"cyclo[C(CH2)CCHCH2CHC]*": 3, "cyclo[C(CCH2)CCHCH2CH]*": 3, "cyclo[C(CH2)CCHCH2CH(C)]*": 1, "CH2CCCHCH2CCH*": 1}, "formation_energy_eV": {"reaction": "7 CH4(g) → CH2CCCHCH2CHC* + 11 H2(g)", "rev-vdW-DF2": 6.01, "r²SCAN+rVV10": 6.6, "optB88-vdW": 6.26, "RPBE": 8.62, "range": "2.61 eV, 38% of their mean size (0.59 eV without RPBE)", "signs": "agree"}, "in_rev-vdW-DF2": {"bonded": "C to 3 Ir; C to 1 Ir (×3); C to 2 Ir (×2)", "bonds_to_the_slab_Å": {"C1–Ir(s)": [1.98, 2.01, 2.09], "C2–Ir(s)": [2.27], "C7–Ir(s)": [2.2], "C9–Ir(s)": [2.06, 2.13], "C10–Ir(s)": [2.08, 2.15], "C11–Ir(s)": [2.19]}, "own_bonds_Å": {"C1–C2": 1.41, "C2–C4": 1.51, "C4–C7": 1.53, "C7–C9": 1.49, "C9–C10": 1.44, "C10–C11": 1.48}, "bader_charge_e": -0.69, "bader_charges_e": {"C1": -0.38, "C2": -0.05, "C4": 0.07, "C7": -0.05, "C9": -0.21, "C10": -0.2, "C11": -0.07}, "work_function_eV": {"clean": 5.75, "with_it": 4.69}, "d_band_centre_of_the_bonded_atoms_when_clean_eV": -2.13, "largest_move_of_a_slab_atom_Å": 0.18, "wavenumbers_cm-1": "193 216 230 300 321 337 372 435 437 469 508 531 569 656 693 711 750 841 855 921 958 974 992 1029 1078 1172 1172 1229 1285 1325 1371 1389 1405 2849 2953 2962 2971 3027 3032", "poses_and_their_eV_above_it_on_the_structures_mesh": [["C to 3 Ir; C to 1 Ir (×3); C to 2 Ir (×2)", 0.0], ["C to 3 Ir; C to 1 Ir (×3); C to 2 Ir (×2)", 0.03], ["C to 3 Ir; C to 1 Ir (×3); C to 2 Ir (×2)", 0.08], ["C to 3 Ir; C to 1 Ir (×3); C to 2 Ir", 0.49]], "structure_Å": "C1 0.00 0.00 1.30; C2 0.99 -0.33 2.25; H3 0.87 -1.26 2.82; C4 1.81 0.75 2.93; H5 1.30 0.99 3.88; H6 2.79 0.34 3.20; C7 2.02 2.04 2.14; H8 2.72 2.71 2.68; C9 0.83 2.75 1.61; C10 0.09 3.99 1.62; C11 0.18 5.37 2.14; H12 1.12 5.62 2.66; H13 -0.71 5.70 2.70; Ir(s) -1.34 -0.81 0.09; Ir(s) 1.50 -0.82 0.09; Ir(s) 0.01 1.61 0.09; Ir(s) 2.86 1.59 0.16; Ir(s) 1.47 3.95 -0.03; Ir(s) -1.32 3.93 0.09; Ir(s) 0.08 6.33 0.18"}, "run_times": ["a search for a fragment's poses with the learned potential PET-MAD (109 atoms): 572 s on 16 vCPUs (AMD EPYC).", "relaxations with a learned potential, and not DFT (109 atoms): 13 s on one shared H100.", "rev-vdW-DF2 relaxation of a slab, 6 runs (96 to 109 atoms): 58 to 289 s each on 16 vCPUs (AMD EPYC).", "rev-vdW-DF2 single point on a slab, with a search for lower electronic states, 3 runs (96 to 109 atoms): 30 to 784 s each on 16 vCPUs (AMD EPYC).", "r²SCAN+rVV10 single point on a slab, with a search for lower electronic states, 2 runs (96 to 109 atoms): 206 to 300 s each on 16 vCPUs (AMD EPYC).", "optB88-vdW single point on a slab, with a search for lower electronic states, 2 runs (96 to 109 atoms): 52 to 125 s each on 16 vCPUs (AMD EPYC, Intel Xeon).", "RPBE single point on a slab, with a search for lower electronic states, 2 runs (96 to 109 atoms): 39 to 94 s each on 16 vCPUs (AMD EPYC).", "rev-vdW-DF2 force constants of an adsorbate by finite differences in the DFT code, 3 runs (109 atoms): 858 to 979 s each on 16 vCPUs (AMD EPYC)."]}